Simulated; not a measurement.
{"film": "amorphous InGaZnO₄ of low density (5.53 g/cm³)", "defect": "one added H", "method": "Plane-wave PAW DFT in VASP 6.6.1, with the potentials In_d, Ga_d_GW, Zn, O and H, at 450 eV, in a periodic amorphous cell of about 72 metal atoms, made self-consistent at the one k-point (¼, ¼, ¼). Each run begins with a rough one in PBEsol, which in a charged cell gives a BRMIX warning, as it starts from neutral atoms. Every run is a single point at a structure that r²SCAN relaxed in our DFT code, in a cell that a learned potential had quenched. A defect's structure is a minimum from a search about one site. It needn't be the lowest there, nor its charge the stable one. The cell has one defect for about 100 O, and a uniform background cancels any charge. Its O are matched to the perfect film's by the least movement, which also names any vacant site, and a distance from the defect is from the nearest of that site and its H. r²SCAN and LAK are meta-GGAs, and HSE06 is a screened hybrid. A quadrupole coupling, as NMR sees it, is C_Q = eQV_zz/h, where V_zz is the largest principal value in size of the electric field gradient at the nucleus, with the atoms at rest and no spin. η is that tensor's asymmetry, from 0 to 1, and near 1 the sign of C_Q means little. Q is 2.85783 for ²H, −25.58 for ¹⁷O, 772 for ¹¹⁵In, 107 for ⁷¹Ga and 122 for ⁶⁷Zn, in mb (Pyykkö, Mol. Phys. 116, 1328, 2018), the last good to 8%. The cores are frozen, so their polarisation is left out. The atoms described are any H, any hydroxyl's O, the nearest metal to any H on metal and, where electrons are trapped, the nearby metal or pair of metals whose spheres gain most s electrons in r²SCAN. Beside an H, those must also match the metals that hold the electrons in our DFT code. If that leaves no O or no metal, the most changed one is added, which is that within 4 Å whose 1s level the defect moves most, up or down. In, Ga and Zn count as bonded to O within 2.65, 2.35 and 2.5 Å, and to H within 2.45, 2.2 and 2.25, and H to O within 1.3.", "film's_making": "The film is modelled by 8 cubic, periodic and stoichiometric cells of 168 atoms, with no surface and no hydrogen of their own. A learned potential cooled each from a melt, at 10 K/ps from 1,900 to 700 K, in a swollen box that it then released, which left it less dense, with wider voids. r²SCAN relaxed the cells to zero pressure, though a cube keeps a shear stress of about 1 GPa, and aged them: it put a vacancy (neutral, and +2) or a proton at each O, or a hydride beside each metal atom, relaxed, undid that and relaxed again, and kept any form that was over 0.04 eV lower with no O–O or metal–metal bond. A wider search can still find lower ones. A sputtered or ALD film isn't made so, and its structure may differ.", "known_errors": "Against PySCF's r²SCAN with all electrons in 11 small molecules, the gradients at In, Ga and Zn were on average 10 to 12% too small with the usual potentials, and 2 to 4% with semicore ones, which free the next s and p shells. With either they were about 4% too small at O, and 3% too large at H. In four cells of amorphous InGaZnO₄, semicore potentials raised In's by 10%, Ga's by 9% and Zn's by 4%. No value here is corrected for that. In five defects' cells with the usual potentials, a cutoff of 600 eV or four k-points moved an element's in r²SCAN by under 1% on average. No larger cell was tried, and no second code has repeated a film.", "lab_check": "Against seven measured couplings of Zn, Ga and O in crystalline oxides and hydroxides, r²SCAN's median miss was 20%, which misses our bar of 15%, LAK's 20% and HSE06's 18%. r²SCAN's were 20 to 26% too small at three Ga, 43% at the one Zn, and up to 17% too large at three O. With semicore potentials, which we tried afterwards, its median miss was 18%. We found none at In or H, or in a film.", "series": "Quadrupole couplings: added H atoms in amorphous InGaZnO₄ of low density (5.53 g/cm³)", "cell": {"name": "cell 3, site 129", "atoms_with_no_defect": "In24 Ga24 Zn24 O96", "side_Å": 13.13, "film's_density_g/cm³": 5.53}, "charge": "−1", "hydrogen_is": "a hydroxyl", "atoms_within_4_Å_of_the_defect_or_described_below,_by_their_numbers_in_this_cell,_xyz_in_Å": "H 168: 0.00 0.00 0.00; O 115: 0.89 0.38 0.15; O 112: -1.70 -0.65 0.08; Ga 38: 0.70 2.33 -0.03; Zn 63: -1.58 0.49 1.83; Zn 58: 1.94 -0.62 1.42; O 144: -0.96 2.10 0.91; Zn 56: 1.69 -1.40 -1.86; O 160: 2.05 -2.11 0.03; O 107: 0.40 2.27 -1.97; O 143: 0.39 -0.39 -3.05; Ga 43: -1.84 -2.50 0.01; Ga 35: -3.25 -0.33 -0.95; O 129: -0.16 -2.85 1.93; O 145: 2.79 0.22 -2.07; Ga 37: 1.45 1.14 -2.97; O 85: -0.46 -3.49 -0.75; O 153: 1.26 1.99 2.73; Ga 46: 0.87 -3.46 0.56; O 84: 2.58 2.62 0.10; Ga 25: -2.36 2.88 0.03; Ga 32: -1.36 -0.46 -3.56; O 162: -2.87 0.21 -2.70; O 166: -3.61 1.58 -0.37; O 113: 1.95 -1.14 3.29; Zn 57: -2.26 -1.59 3.02", "about_this_form": ["In r²SCAN this form's highest filled level lies over the conduction edge or within 0.3 eV of it, so in a larger cell the band may take its electrons.", "Its H is bonded as at charge +1, and metals nearby trap the two further electrons. Except in Ga-rich films with no In, such forms nearly always lie over their site's form at +1 in HSE06, even with the Fermi level at the conduction edge.", "The film doesn't go back once this defect is undone, so its changes include a lasting rearrangement."], "nuclei": [{"nucleus": "²H of atom 168", "is": "a hydroxyl's H", "neighbours_(and_how_many_O_each_metal_has)": "nearest O at 0.981 and 1.83 Å; its O has Zn at 1.93 Å (4 O), Ga at 1.96 Å (5 O)", "C_Q_MHz": {"r²SCAN": 0.238, "LAK": 0.237, "HSE06": 0.239}, "η": {"r²SCAN": 0.06, "LAK": 0.06, "HSE06": 0.06}}, {"nucleus": "¹⁷O of atom 115", "is": "a hydroxyl's O", "neighbours_(and_how_many_O_each_metal_has)": "Zn at 1.93 Å (4 O), Ga at 1.96 Å (5 O); H at 0.981 Å", "from_the_defect_Å": 0.98, "in_the_perfect_film": "Zn at 1.92 Å (4 O), Zn at 1.99 Å (4 O), Zn at 2.03 Å (5 O), In at 2.29 Å (6 O)", "moved_from_there_Å": 3.13, "in_the_perfect_film_in_r²SCAN": {"C_Q_MHz": -1.81, "η": 0.23}, "C_Q_MHz": {"r²SCAN": 6.21, "LAK": 6.16, "HSE06": 6.3}, "η": {"r²SCAN": 0.83, "LAK": 0.92, "HSE06": 0.82}}, {"nucleus": "⁶⁷Zn of atom 57", "is": "a metal with a share of the trapped electrons", "neighbours": "O at 2.00, 2.07 and 2.21 Å; nearest metal Zn at 2.49 Å", "from_the_defect_Å": 4.1, "in_the_perfect_film": "O at 1.92, 2.03, 2.04, 2.20 and 2.35 Å; nearest metal Zn at 2.70 Å", "moved_from_there_Å": 0.4, "s_electrons_gained_in_r²SCAN": 0.12, "in_the_perfect_film_in_r²SCAN": {"C_Q_MHz": 15.3, "η": 0.65}, "C_Q_MHz": {"r²SCAN": 21.4, "LAK": 22.0, "HSE06": 21.9}, "η": {"r²SCAN": 0.49, "LAK": 0.54, "HSE06": 0.55}}, {"nucleus": "⁶⁷Zn of atom 63", "is": "a metal with a share of the trapped electrons", "neighbours": "O at 1.96, 2.09 and 2.34 Å; nearest metal Zn at 2.49 Å", "from_the_defect_Å": 2.47, "in_the_perfect_film": "O at 1.92, 1.93, 2.03 and 2.03 Å; nearest metal Zn at 2.85 Å", "moved_from_there_Å": 0.31, "s_electrons_gained_in_r²SCAN": 0.11, "in_the_perfect_film_in_r²SCAN": {"C_Q_MHz": -14.8, "η": 0.91}, "C_Q_MHz": {"r²SCAN": 30.6, "LAK": 31.2, "HSE06": -31.6}, "η": {"r²SCAN": 0.96, "LAK": 0.99, "HSE06": 0.98}}], "other_atoms_within_4_Å": {"columns": "the atom (and its neighbours), its distance from the defect in Å, C_Q in MHz in the perfect film in r²SCAN, the same here in r²SCAN, LAK and HSE06, and η here in r²SCAN", "rows": ["O 112 (Ga2Zn) 1.83 4.38 3.22 3.01 3.48 0.45", "Ga 38 (5 O, was 4 O) 2.43 -24.1 18.5 18.8 18.9 0.42", "Zn 58 (4 O) 2.48 23.2 -23.3 -23.5 -24.2 0.38", "O 144 (Ga2Zn) 2.49 6.09 5.42 5.07 5.60 0.11", "Zn 56 (4 O) 2.88 28.0 24.9 25.4 25.2 0.60", "O 160 (GaZn3) 2.94 1.67 2.99 2.91 -3.09 0.99", "O 107 (Ga3) 3.03 5.99 5.56 5.19 5.77 0.40", "O 143 (Ga2Zn) 3.09 4.00 4.29 3.86 4.51 0.74", "Ga 43 (4 O, was 5 O) 3.11 11.8 12.8 13.0 13.1 0.43", "Ga 35 (5 O) 3.40 15.8 -14.2 -14.4 -14.7 0.96", "O 129 (InGaZn, was Ga2Zn3) 3.44 1.04 -2.93 -2.76 -3.13 0.60", "O 145 (InGaZn) 3.48 4.85 5.08 4.68 5.23 0.59", "Ga 37 (4 O) 3.50 -16.9 15.9 15.8 16.5 0.76", "O 85 (InGa2) 3.60 4.27 5.06 4.74 5.27 0.23", "O 153 (In3) 3.61 3.17 3.55 3.37 3.66 0.52", "Ga 46 (4 O) 3.61 -15.8 7.4 7.4 7.7 0.77", "O 84 (In3Ga) 3.68 -3.73 -2.34 -2.24 -2.43 0.79", "Ga 25 (4 O) 3.72 12.2 15.6 15.7 15.9 0.52", "Ga 32 (4 O) 3.84 12.1 13.1 13.2 13.8 0.91", "O 162 (InGa2) 3.95 4.62 4.03 3.72 4.26 0.78", "O 166 (InGa2Zn) 3.96 -2.18 2.53 2.31 2.69 0.66", "O 113 (In3Zn) 3.99 1.41 2.16 2.08 2.21 0.59"]}, "run_times": ["r²SCAN ground state, with core levels and field gradients, in VASP, 2 runs (168 to 169 atoms): 432 to 896 s each on 16 vCPUs (AMD EPYC).", "LAK ground state, with core levels and field gradients, in VASP (169 atoms): 724 s on 16 vCPUs (Intel Xeon).", "HSE06 ground state, with core levels and field gradients, in VASP (169 atoms): 2,745 s on 16 vCPUs (AMD EPYC)."]}